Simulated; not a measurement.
{"formula": "C6H16Br6N4O4Re", "space_group": "P-1", "property": "effective masses", "method": {"name": "r²SCAN+rVV10 without spin–orbit coupling or phonons, as the bare bands' conductivity masses, averaged over each edge's carriers at 300 K", "program": "The DFT code and BoltzTraP2 26.3.1"}, "notes": ["A carrier's mass is the harmonic mean over directions.", "The distance to the next band is the least at one k-point, among the states within 0.1 eV of the edge.", "A density-of-states mass is that of one band with both spins which would hold as many carriers.", "Spin–orbit coupling on its heavy atoms can change the masses markedly.", "The moments are held in their order, which a real crystal may have lost at 300 K. Another order, even of nearly the same energy, can halve or double a heavy mass.", "Coordinates of k are in the reciprocal axes of the conventional cell.", "The remaining notes are on the crystal's structure and ground state.", "Without a U, the gap in r²SCAN+rVV10 of a compound with moments on an open d shell can be several times too narrow.", "With spin–orbit coupling a gap in r²SCAN+rVV10 is usually too narrow, so it needn't be nearer the real one than the gap without.", "The magnetic orders were compared without spin–orbit coupling, which is strong on Re, and can change which is lowest.", "r²SCAN+rVV10 can choose the wrong magnetic order, or give one to a crystal that really has none."], "caution": "Some of these results are doubtful; see the notes after them.", "values": {"electron_mass_mₑ": 6.0, "electron_masses_by_direction_mₑ": {"at 17° from a": 3.7, "at 22° from b": 5.0, "normal to the ab plane": 34}, "electron_density_of_states_mass_mₑ": 3.8, "effective_density_of_conduction_states_at_300_K_per_cm3": 1.9e+20, "conduction_bottom_at": "zone-boundary point k = (0.5, 0.5, −0.5)", "distance_to_the_next_conduction_band_of_its_spin_eV": 0.01, "distance_to_the_conduction_bottom_of_the_other_spin_eV": 0.47, "hole_mass_mₑ": 6.4, "hole_masses_by_direction_mₑ": {"along c": 2.4, "at 16° from [111]": 33, "at 11° from [1−10]": 36}, "hole_density_of_states_mass_mₑ": 5.1, "effective_density_of_valence_states_at_300_K_per_cm3": 2.9e+20, "valence_top_at": "near k = (0.19, −0.27, 0.51)", "distance_to_the_next_valence_band_of_its_spin_eV": 0.04, "distance_to_the_valence_top_of_the_other_spin_eV": 0.59}, "structure": {"cell": {"a": 8.505, "b": 8.329, "c": 7.917, "alpha": 112.53, "beta": 110.8, "gamma": 95.59}, "sites": [["N", "2i", 0.3317, 0.6057, 0.559], ["N", "2i", 0.4654, 0.6654, 0.395], ["H", "2i", 0.1683, 0.5774, 0.8716], ["H", "2i", 0.1685, 0.7851, 0.5484], ["H", "2i", 0.2757, 0.4309, 0.8528], ["H", "2i", 0.3466, 0.1666, 0.8565], ["H", "2i", 0.2959, 0.5591, 0.6481], ["H", "2i", 0.3397, 0.8603, 0.3347], ["H", "2i", 0.522, 0.3162, 0.9662], ["H", "2i", 0.4508, 0.324, 0.6693], ["Re", "1a", 0, 0, 0], ["C", "2i", 0.2677, 0.7327, 0.5077], ["C", "2i", 0.3519, 0.7702, 0.4037], ["C", "2i", 0.4524, 0.5645, 0.4896], ["O", "2i", 0.2665, 0.5442, 0.844], ["O", "2i", 0.4043, 0.2723, 0.8553], ["Br", "2i", 0.0962, 0.1169, 0.3749], ["Br", "2i", 0.059, 0.3181, 0.0416], ["Br", "2i", 0.3096, 0.0012, 0.0488]], "relaxed_in": "r²SCAN+rVV10", "starting_structure": "a measured one from the Crystallography Open Database"}, "ground_state": {"method": "r²SCAN+rVV10", "program": "dft", "energy_above_hull_meV_per_atom": 142, "magnetic_order": "ferromagnetic", "kind_of_order_is_decided_in_this_method": false}, "notes_on_the_results": {"notes": ["The remaining notes are on the crystal's structure and ground state.", "The magnetic order is undecided, since the lowest states are too close to rank with confidence. The spins lie 7.9 Å or more apart and hardly couple, so they would be paramagnetic at all but the lowest temperatures.", "The gap depends on the order: in r²SCAN+rVV10 and on the same k-points, another state, with opposed spins and no net moment, has a gap that is 0.11 eV wider."], "on_the_method": {"known_error": "We have no test on magnets or on crystals of molecules or on bands as narrow as its electrons' and holes', whose masses depend strongly on the functional, and whose real carriers often hop as small polarons."}}, "run_times": {"this_property": ["r²SCAN+rVV10 single point with band energies, 5 runs (37 atoms, 96 k-points, spin-polarised): from 25 s (bands at 1 k-point) to 1.7 min (bands at 320 k-points) on 16 vCPUs (AMD EPYC), summing to 5.1 min.", "BoltzTraP2, band interpolation and Boltzmann transport (37 atoms, 8 bands, 320 irreducible k-points): 4 s on 4 vCPUs (Intel Xeon).", "Together these used 82 vCPU-minutes."]}}